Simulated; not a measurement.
{"title": "The binding of F–H pairs in Cu", "host": {"structure": "face-centred cubic", "space_group": "Fm-3m (225)", "sites_in_the_supercell": 108, "its_shortest_side_Å": 10.7}, "method": "Plane-wave PAW DFT in VASP 6.6.1, at 0 K and with no zero-point energy, in one periodic supercell of the ideal crystal. The learned potential PET-MAD proposed starts, and r²SCAN relaxed them. PBEsol and RPBE are single points on those structures, scaled to each one's own volume, and might themselves prefer others. All three share r²SCAN's corrections for a denser k-mesh and for elastic images. Relaxations were at a fixed lattice, at 420 eV on a 2×2×2 shifted mesh. The pairs' began shaken, and any symmetry that they nearly ended with was then made exact. The guests' values are from final single points at 500 eV, on a 4×4×4 shifted mesh, with Gaussian smearing of 0.2 eV extrapolated to none. The denser mesh is 6×6×6 shifted, with r²SCAN's density held, so VASP warns of its stress and forces, which aren't used. The potential relaxed 44 placings of the pair, and r²SCAN 4 of those: the nearest few, and the potential's lowest. So a lower form, or a bound one further apart, can have been missed. Sites are compared without the correction for images, with a replaced atom going to the bulk. No run with a guest had spin.", "definitions": "A binding energy is the total energy of the two lone guests' cells, less that of the pair's cell and the perfect one, so it's positive where they attract. It's corrected for each cell's elastic energy with its periodic images, by point dipoles in an anisotropic continuum, from r²SCAN's stresses and stiffness in all three methods. Each guest is on the site that r²SCAN found lowest for it alone, of those listed as tried, and may shift in a pair. Only the lowest place of each sort is given, and another, such as a second kind of void, can lie within 0.03 eV. The host lacks only the atoms that the guests replace. No further vacancy, antisite or third guest takes part, and nothing precipitates, though any of those may lie far lower. Spins are collinear, with no spin–orbit coupling. A relaxation volume is that by which the free crystal would swell, and a moment is that in the atom's own sphere. A guest's neighbours are the host's atoms up to 0.35 Å beyond its nearest. A lone guest's offset of under 0.1 Å from its site may only be left from a shaken start.", "lab_check": "Pairs of a substitutional and an interstitial guest missed our mark against measurements. For O with Ti, V and Ta in Nb, r²SCAN binds too weakly by 0.19, 0.14 and 0.24 eV (27, 25 and 80%), so its mean error is 37% of their mean binding, where the mark was 30%. The signs and the order are right. Those measurements (Lauf and Altstetter, Acta Metall. 27, 1979) rest on a model of trapping in alloys of a few per cent. No other host, and no interstitial but O, was checked.", "known_errors": "The cell's size is probably the largest error. Going from 108 to 256 atoms moved r²SCAN's binding energy of the closest pair by 0.004 eV (2%) for Al–Al in Cu and 0.005 (10%) for Cu–Cu in Al, but by 0.08 (48%) for Ti–O in Al, whose greatest fell by 0.06 (60%). So one of under about 0.1 eV may be the cell's, even where the methods agree. Relaxing at the coarser settings can leave 0.02 eV, which is 20% of a weak binding of 0.1 eV. In five cases, denser meshes moved r²SCAN's by up to 0.024 eV (at most 14% of a case's largest), and the other two methods', with the shared correction, by up to 0.04 (at most 42%). In two, a higher cutoff with harder datasets moved them by up to 0.008 eV (5%). Those tests moved a lone guest's relaxation volume by up to 1.3 Å³ (20%). A harder search with the same potential, from another seed, found no lower pair in 6 of 6 cases. All these tests were in Al or Cu, but for one of the self-consistent mesh in Mo. Halving the smearing moves a binding energy by 0.005 eV on average (5% of a weak one), and by up to 0.025. No second code has repeated these values.", "host's_volume_per_atom_Å³": {"r²SCAN": 11.39, "PBEsol": 11.31, "RPBE": 12.41}, "lone_guests_in_r²SCAN": {"F": {"site": "in place of Cu", "other_sites_tried_eV_above_it": {"between the sites": 0.93}, "neighbours_Å": "1 Cu at 2.26, 2 Cu at 2.35, 1 Cu at 2.45, 2 Cu at 2.49", "off_its_site_Å": 0.36, "Bader_charge": -0.75, "relaxation_volume_Å³": 0.9, "principal_elastic_dipoles_eV": [0.8, 0.9, 1.0]}, "H": {"site": "between the sites", "other_sites_tried_eV_above_it": {"off-centre in a vacancy of Cu": 0.87}, "neighbours_Å": "6 Cu at 1.83", "Bader_charge": -0.28, "relaxation_volume_Å³": 2.7, "principal_elastic_dipoles_eV": [2.7, 2.7, 2.7]}}, "pairs": [{"distance_Å": 2.09, "binding_energy_eV": {"r²SCAN": 0.114, "PBEsol": 0.029, "RPBE": 0.07}, "of_which_the_corrections_eV": {"for_images": 0.004, "to_the_densest_mesh": 0.004}, "r²SCAN": {"shared_neighbours": 0, "change_in_relaxation_volume_Å³": 1.6, "host's_largest_move_Å": 0.12, "F": {"neighbours_Å": "3 Cu at 2.11", "off_its_site_Å": 0.7, "Bader_charge": -0.75}, "H": {"neighbours_Å": "3 Cu at 1.65", "Bader_charge": -0.19}}}, {"distance_Å": 2.4, "binding_energy_eV": {"r²SCAN": 0.298, "PBEsol": 0.241, "RPBE": 0.236}, "of_which_the_corrections_eV": {"for_images": 0.002, "to_the_densest_mesh": 0.005}, "r²SCAN": {"shared_neighbours": 0, "change_in_relaxation_volume_Å³": 0.4, "host's_largest_move_Å": 0.07, "F": {"neighbours_Å": "4 Cu at 2.22", "off_its_site_Å": 0.59, "Bader_charge": -0.76}, "H": {"neighbours_Å": "1 Cu at 1.78, 4 Cu at 1.82", "Bader_charge": -0.27}}}, {"distance_Å": 2.76, "binding_energy_eV": {"r²SCAN": 0.069, "PBEsol": 0.053, "RPBE": 0.064}, "of_which_the_corrections_eV": {"for_images": 0.001, "to_the_densest_mesh": 0.013}, "r²SCAN": {"shared_neighbours": 3, "change_in_relaxation_volume_Å³": 0.1, "host's_largest_move_Å": 0.09, "F": {"neighbours_Å": "1 Cu at 2.26, 1 Cu at 2.31, 1 Cu at 2.34, 1 Cu at 2.39, 1 Cu at 2.52, 1 Cu at 2.55", "off_its_site_Å": 0.41, "Bader_charge": -0.75}, "H": {"neighbours_Å": "3 Cu at 1.82, 2 Cu at 1.85, 1 Cu at 1.86", "Bader_charge": -0.3}}}, {"distance_Å": 4.36, "binding_energy_eV": {"r²SCAN": -0.014, "PBEsol": -0.02, "RPBE": -0.011}, "of_which_the_corrections_eV": {"for_images": 0.001, "to_the_densest_mesh": 0.0}, "r²SCAN": {"shared_neighbours": 0, "change_in_relaxation_volume_Å³": 0.3, "host's_largest_move_Å": 0.07, "F": {"neighbours_Å": "1 Cu at 2.22, 1 Cu at 2.23, 1 Cu at 2.28, 1 Cu at 2.53, 1 Cu at 2.55", "off_its_site_Å": 0.45, "Bader_charge": -0.75}, "H": {"neighbours_Å": "1 Cu at 1.81, 1 Cu at 1.82, 3 Cu at 1.83, 1 Cu at 1.85", "Bader_charge": -0.28}}}], "greatest_binding_energy_of_these_eV": {"r²SCAN": 0.298, "PBEsol": 0.241, "RPBE": 0.236}, "the_methods'_agreement": {"the_closest_form": "attracts in r²SCAN, PBEsol and RPBE", "each_method's_lowest_form": "attracts in r²SCAN, PBEsol and RPBE", "methods_that_prefer_another_form_than_r²SCAN's_by_over_0.02_eV": "none"}, "pairing_constant": {"about": "The number of pairs over the product of the lone guests' numbers, all three counted per host atom, in a dilute solution at equilibrium. It's summed over the listed forms that bind, each by its number of orientations, and has no vibrational or magnetic entropy, so it's good only to an order of magnitude at best. It's less sure where a lone guest rattles on its site, as F does in Cu, whose 24 orientations could as well count as one. The guests may not move fast enough to reach it.", "log10_at_100_°C": {"r²SCAN": 3.4, "PBEsol": 2.7, "RPBE": 2.6}, "log10_at_400_°C": {"r²SCAN": 1.7, "PBEsol": 1.3, "RPBE": 1.3}}, "atoms_near_r²SCAN's_lowest_pair_Å": "F 0.00 0.00 0.00; H 0.00 0.00 2.40; Cu 0.00 0.00 4.18; Cu 1.82 0.00 2.39; Cu -1.82 0.00 2.39; Cu 0.00 1.82 2.39; Cu 0.00 -1.82 2.39; Cu 1.85 0.00 -1.23; Cu -1.85 0.00 -1.23; Cu 0.00 1.85 -1.23; Cu 0.00 -1.85 -1.23; Cu 1.82 1.82 0.60; Cu -1.82 1.82 0.60; Cu 1.82 -1.82 0.60; Cu -1.82 -1.82 0.60; Cu 0.00 0.00 -3.02; Cu 1.80 1.80 4.18; Cu -1.80 1.80 4.18; Cu 1.80 -1.80 4.18; Cu -1.80 -1.80 4.18", "run_times": ["a reference's energy against its size, by r²SCAN in VASP (1 atoms): 138 s on 32 vCPUs (AMD EPYC).", "a reference's energy against its size, by PBEsol in VASP (1 atoms): 50 s on 32 vCPUs (AMD EPYC).", "a reference's energy against its size, by RPBE in VASP (1 atoms): 55 s on 32 vCPUs (AMD EPYC).", "a relaxation by r²SCAN at the quick settings, in VASP, 14 runs (108 to 109 atoms): 539 to 6,861 s each on 32 vCPUs (AMD EPYC, Intel Xeon).", "the strained host, for its stiffness, by r²SCAN in VASP, 6 runs (1 atoms): 391 to 592 s each on 32 vCPUs (AMD EPYC).", "tests of the perfect cell for a distortion and a moment, by r²SCAN in VASP (108 atoms): 4,659 s on 32 vCPUs (AMD EPYC).", "a single point by r²SCAN at the final settings, and on a denser mesh with its density held, in VASP, 11 runs (108 to 109 atoms): 1,331 to 18,592 s each on 32 vCPUs (AMD EPYC, Intel Xeon).", "a search with the learned potential PET-MAD, 9 runs: 43 to 244 s each on 8 vCPUs (AMD EPYC, Intel Xeon).", "a single point by PBEsol at the final settings, in VASP, 7 runs (108 to 109 atoms): 366 to 3,281 s each on 32 vCPUs (AMD EPYC, Intel Xeon).", "a single point by RPBE at the final settings, in VASP, 7 runs (108 to 109 atoms): 449 to 5,776 s each on 32 vCPUs (AMD EPYC, Intel Xeon)."]}